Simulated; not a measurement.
{"formula": "Na2PbVCl6", "space_group": "R3", "property": "effective masses", "method": {"name": "r²SCAN+U+rVV10 without spin–orbit coupling or phonons, as the bare bands' conductivity masses, averaged over each edge's carriers at 300 K", "program": "The DFT code and BoltzTraP2 26.3.1"}, "notes": ["A carrier's mass is the harmonic mean over directions.", "The distance to the next band is the least at one k-point, among the states within 0.1 eV of the edge.", "A density-of-states mass is that of one band with both spins which would hold as many carriers.", "Spin–orbit coupling on its heavy atoms can change the masses markedly.", "The moments are held in their order, which a real crystal may have lost at 300 K. Another order, even of nearly the same energy, can halve or double a heavy mass.", "These masses can depend strongly on the U, and with the same U two codes differed by a quarter in one of our tests. Real carriers in such a crystal may hop as small polarons, which are left out.", "Coordinates of k are in the reciprocal axes of the conventional cell.", "The remaining notes are on the crystal's structure and ground state.", "In our tests on five chlorides and bromides, the gap in r²SCAN with a U was up to 1.5 eV too narrow.", "With spin–orbit coupling a gap in r²SCAN+U+rVV10 is usually too narrow, so it needn't be nearer the real one than the gap without.", "r²SCAN+U+rVV10 can choose the wrong magnetic order, or give one to a crystal that really has none."], "caution": "Some of these results are doubtful; see the notes after them.", "structure": {"cell": {"a": 6.842, "c": 18.42}, "sites": [["Na", "3a", 0, 0, 0], ["Na", "3a", 0, 0, 0.489], ["Pb", "3a", 0, 0, 0.1953], ["V", "3a", 0, 0, 0.6862], ["Cl", "9b", 0.0125, 0.3668, 0.4257], ["Cl", "9b", 0.0408, 0.6583, 0.268]], "relaxed_in": "r²SCAN+U+rVV10 (U = 1 eV on V)", "starting_structure": "a calculated one from the Alexandria database"}, "values": {"electron_mass_mₑ": 1.2, "electron_masses_by_direction_mₑ": {"in the ab plane": 1.2, "along c": 1.2}, "electron_density_of_states_mass_mₑ": 1.8, "effective_density_of_conduction_states_at_300_K_per_cm3": 6.2e+19, "conduction_bottom_at": "zone-boundary point k = (0.5, 0, 0.5)", "distance_to_the_next_conduction_band_of_its_spin_eV": 0.18, "distance_to_the_conduction_bottom_of_the_other_spin_eV": 0.36, "hole_mass_mₑ": 7.4, "hole_masses_by_direction_mₑ": {"in the ab plane": 8.6, "along c": 5.8}, "hole_density_of_states_mass_mₑ": 7.8, "effective_density_of_valence_states_at_300_K_per_cm3": 5.5e+20, "valence_top_at": "zone-boundary point k = (0, 0.5, 1)", "distance_to_the_next_valence_band_of_its_spin_eV": 0.02, "distance_to_the_valence_top_of_the_other_spin_eV": 1.73}, "ground_state": {"method": "r²SCAN+U+rVV10", "program": "dft", "energy_above_hull_meV_per_atom": 51, "magnetic_order": "ferromagnetic", "kind_of_order_is_decided_in_this_method": false}, "notes_on_the_results": {"notes": ["The remaining notes are on the crystal's structure and ground state.", "The magnetic order is undecided, since the lowest states are too close to rank with confidence.", "The gap depends on the order: in r²SCAN+U+rVV10 and on the same k-points, another state, with opposed spins and no net moment, has a gap that is 0.20 eV wider."], "on_the_method": {"known_error": "We have no test on magnets or on bands as narrow as its holes', whose masses depend strongly on the functional and the U, and whose real carriers often hop as small polarons."}}, "run_times": {"this_property": ["r²SCAN+U+rVV10 single point with band energies, 5 runs (10 atoms, 196 k-points, spin-polarised): from 19 s (bands at 40 k-points) to 59 s (bands at 320 k-points) on 16 vCPUs (Intel Xeon), summing to 3.9 min.", "BoltzTraP2, band interpolation and Boltzmann transport (10 atoms, 8 bands, 563 irreducible k-points): 6 s on 4 vCPUs (AMD EPYC).", "Together these used 63 vCPU-minutes."]}}